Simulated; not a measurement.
{"subject": "Diffusion of one In adatom at a close-packed step of Ni(100)", "series": ["Adatoms at a close-packed step of Ni(100), in which the adatom changes", "In adatoms at a close-packed step of metals' fcc (100) faces, in which the substrate's metal changes"], "substrate": "The cell has Ni₈₀ and one adatom, in 10.05 × 11.51 Å at 84°, and is 23.3 Å high. It was cut from the fcc crystal (a = 3.554 Å in RPBE), with close-packed rows along x, and its lowest 40 atoms are held. The slab is the vicinal (9 1 1) face, whose straight steps have no kinks and lie only four or five rows apart. In RPBE the slab's moments of over 0.3 μB are all parallel. The clean slab was relaxed in each semilocal method, also from one random shake, which found nothing lower by over 0.02 eV. No other reconstruction was tried, whatever the real face does.", "method": {"RPBE": "Plane-wave PAW in the DFT code, with a cutoff of 420 eV (the middle of a smooth one), 3 × 3 k-points centred on Γ, Gaussian smearing of 0.15 eV extrapolated to zero, and a dipole correction. Spin is collinear, with a free moment. Each site and saddle is converged to 0.03 eV/Å on DFT's own forces, and each saddle's DFT curvature along its path is negative or nearly zero, unless a doubt says otherwise. Forces had an SCF tolerance of 1e-6 eV an atom, which is looser than the default. Each energy had the default, and the program's search for lower electronic states. In a magnetic slab that search keeps the order of the slab's moments.", "r²SCAN+rVV10": "Converged in the same way at its own lattice constant (-2.5%), with a cutoff of 510 eV. Its points began at RPBE's, and it had no search of its own for other sites or paths.", "search": "The learned potential PET-OMat-S v1.0.0, corrected to this case's 53 RPBE points, proposed the structures. From 18 unlike places it found 5 sites and traced 6 paths between sites, and 1 exchange with one surface atom, of which DFT followed the lowest if it came within about 0.6 eV of the hops. Every energy here is DFT's, but which sites a saddle joins, and the stability of each point in other directions, rest on that corrected potential.", "left_out": "The energies have no zero-point or thermal part, and no spin–orbit coupling. The cell is neutral, and the surface has no defects but those named."}, "known_errors": ["Against 5 measured barriers along steps, r²SCAN+rVV10's median error is 35% (0.27 eV), and against 10 measured Ehrlich–Schwoebel barriers it is 0.15 eV (120% of their mean size), with 0.68 eV the worst. PBEsol's are 39% and 136%, and RPBE's 30% and 98%. Always guessing the median measured value would err by 18% and 0.05 eV (44%), so both miss our marks. It was noticed afterwards that one measured descent probably counts from a trap at the step's brink. Counted so, r²SCAN+rVV10's median error falls to 0.10 eV (85%), which still misses. Real steps have kinks, at which descent can be easier. On flat faces, mostly of metals, r²SCAN+rVV10's barriers have a median error of 26% against 87 measurements, which misses our mark of 20%.", "Against 26 measured adsorption energies of metal atoms, nearly all on metals, r²SCAN+rVV10's median error is 26% (0.53 eV; always guessing the measured median gives 15%), and it binds too strongly in 21. That misses our mark of 10%.", "A harder search from other starts, begun on another potential, was made for 7 random cases of this sort (1 slower one had not ended, and may do worse). It changed none of 27 barriers by over 0.03 eV, and 1 more had a value in only one of the searches. Rearranged structures are only met by chance, and it met one over 0.1 eV below the usual search's lowest in none of those cases.", "In 4 random cases at steps, one more layer with a finer k-mesh and more vacuum changed barriers by a mean of 0.02 eV (4% of their mean size) and at most 0.05 eV, and adsorption energies by a mean of 0.01 eV (1% or less of their mean size) and at most 0.01 eV. It changed one case's Ehrlich–Schwoebel barriers by more, from +0.09 to -0.06 eV by a hop, and from -0.07 to -0.16 by exchange. Wider terraces weren't tried. "], "meanings": "An adsorption energy is from the clean slab and the free atom, and is negative where the atom binds. The terrace's hop runs along the step, between the first and second rows behind the edge's own. A barrier for descending counts from the lowest site at the brink, or from the terrace's if the brink has none. An Ehrlich–Schwoebel barrier is the descent's saddle less that of the terrace's hop. In an exchange the adatom takes the place of an atom of the edge, and pushes it out to the step's foot. Exchange on the terrace and along the foot isn't covered, though on some (100) faces it is the terrace's easier move.", "energies_eV": {"barrier for hopping on the terrace": {"RPBE": 0.22, "r²SCAN+rVV10": 0.332}, "barrier for hopping along the step's foot": {"RPBE": 0.181, "r²SCAN+rVV10": 0.27}, "barrier for descending by a hop": {"RPBE": 0.38, "r²SCAN+rVV10": 0.602}, "Ehrlich–Schwoebel barrier, by a hop": {"RPBE": 0.215, "r²SCAN+rVV10": 0.452}, "barrier for descending by exchange": {"RPBE": 0.904, "r²SCAN+rVV10": 0.978}, "Ehrlich–Schwoebel barrier, by exchange": {"RPBE": 0.739, "r²SCAN+rVV10": 0.827}, "energy at the step's foot, from the terrace": {"RPBE": -0.308, "r²SCAN+rVV10": -0.37}, "adsorption energy at the step's foot": {"RPBE": -3.15, "r²SCAN+rVV10": -4.088}}, "rates_per_second": {"about": "At 25, 100, 250 and 400 °C, for crossing one copy of that saddle from the site that its barrier counts from, by transition-state theory with no tunnelling or recrossing. Every method takes RPBE's prefactors, which treat the adatom alone, on a held slab, as a quantum harmonic oscillator. The prefactors haven't been checked against measurements, and an error of 0.1 eV in a barrier changes a rate 49-fold at 25 °C and 5.6-fold at 400 °C.", "hopping on the terrace": {"prefactor": "1.9e12, 1.9e12, 1.9e12, 1.9e12 (from vibrations of 1.7, 1.7 and 2.9 THz at the site, and 1.4 and 3.0 THz across the saddle)", "RPBE": "3.7e8, 2.1e9, 1.5e10, 4.3e10", "r²SCAN+rVV10": "4.7e6, 6.3e7, 1.2e9, 6.3e9"}, "hopping along the step's foot": {"prefactor": "1.8e12, 1.8e12, 1.8e12, 1.8e12 (from vibrations of 1.6, 2.8 and 3.0 THz at the site, and 2.3 and 3.1 THz across the saddle)", "RPBE": "1.6e9, 6.4e9, 3.2e10, 7.9e10", "r²SCAN+rVV10": "4.9e7, 4.0e8, 4.5e9, 1.7e10"}, "descending by a hop": {"prefactor": "2.0e12, 2.0e12, 2.0e12, 2.0e12 (from vibrations of 1.7, 1.7 and 2.9 THz at the site, and 1.3 and 3.1 THz across the saddle)", "RPBE": "7.6e5, 1.5e7, 4.4e8, 2.9e9", "r²SCAN+rVV10": "1.4e2, 1.5e4, 3.2e6, 6.3e7"}, "descending by exchange": {"prefactor": "1.9e12, 1.9e12, 1.9e12, 1.9e12 (assumed to be that for hopping on the terrace, so these rates may be tenfold off or more)", "RPBE": "1.0e-3, 1.2e0, 3.8e3, 3.3e5", "r²SCAN+rVV10": "5.7e-5, 1.2e-1, 7.3e2, 9.1e4"}}, "sites_and_saddles_in_RPBE": {"terrace site": {"nearest_neighbours_A": "4 Ni at 2.72", "distance_beyond_the_edge's_row_A": -3.71, "height_over_the_edge's_row_A": 2.12, "most_displaced_atom_of_the_slab": "Ni, by 0.02 Å", "adatom's_Bader_charge_e": 0.35, "adatom's_Hirshfeld_moment_muB_along_the_top_layer's": -0.09, "change_in_the_work_function_eV": -0.25, "atoms_around_the_adatom_A": "In 0.00 0.00 0.00; Ni 1.26 1.55 -1.84; Ni -1.27 1.55 -1.84; Ni 1.26 -0.94 -2.22; Ni -1.26 -0.94 -2.22; Ni 0.00 0.56 -3.75"}, "saddle on the terrace": {"energy_over_the_terrace_site_eV": 0.22, "nearest_neighbours_A": "2 Ni at 2.63", "distance_beyond_the_edge's_row_A": -3.71, "height_over_the_edge's_row_A": 2.35, "most_displaced_atom_of_the_slab": "Ni, by 0.02 Å", "adatom's_Bader_charge_e": 0.38, "adatom's_Hirshfeld_moment_muB_along_the_top_layer's": -0.11, "change_in_the_work_function_eV": -0.31, "adatom's_rough_share_of_the_motion_along_the_path": 0.99, "atoms_around_the_adatom_A": "In 0.00 0.00 0.00; Ni -0.01 1.58 -2.10; Ni -0.01 -0.90 -2.48; Ni 2.49 1.57 -2.07; Ni 2.49 -0.90 -2.44; Ni -2.51 1.57 -2.07; Ni -2.51 -0.90 -2.44"}, "site at the brink": {"energy_over_the_terrace_site_eV": 0.055, "nearest_neighbours_A": "2 Ni at 2.70, 2 Ni at 2.74", "distance_beyond_the_edge's_row_A": -1.25, "height_over_the_edge's_row_A": 2.09, "most_displaced_atom_of_the_slab": "Ni, by 0.02 Å", "adatom's_Bader_charge_e": 0.34, "adatom's_Hirshfeld_moment_muB_along_the_top_layer's": -0.1, "change_in_the_work_function_eV": -0.25, "atoms_around_the_adatom_A": "In 0.00 0.00 0.00; Ni 1.26 -0.90 -2.21; Ni -1.27 -0.90 -2.21; Ni 1.26 1.56 -1.86; Ni -1.27 1.56 -1.86; Ni 0.00 0.62 -3.74"}, "saddle of the descent by a hop": {"energy_over_the_terrace_site_eV": 0.435, "nearest_neighbours_A": "2 Ni at 2.63", "distance_beyond_the_edge's_row_A": 0.83, "height_over_the_edge's_row_A": 2.15, "most_displaced_atom_of_the_slab": "Ni, by 0.01 Å", "adatom's_Bader_charge_e": 0.39, "adatom's_Hirshfeld_moment_muB_along_the_top_layer's": -0.09, "change_in_the_work_function_eV": -0.41, "adatom's_rough_share_of_the_motion_along_the_path": 1.0, "atoms_around_the_adatom_A": "In 0.00 0.00 0.00; Ni 1.25 -0.48 -2.26; Ni -1.25 -0.48 -2.26; Ni 0.00 1.10 -3.65; Ni 1.26 -2.93 -2.60; Ni -1.26 -2.93 -2.60"}, "saddle of the descent by exchange": {"energy_over_the_terrace_site_eV": 0.959, "nearest_neighbours_A": "1 Ni at 2.52, 1 Ni at 2.57, 1 Ni at 2.69, 1 Ni at 2.93", "distance_beyond_the_edge's_row_A": -0.81, "height_over_the_edge's_row_A": 1.64, "most_displaced_atom_of_the_slab": "Ni, by 1.29 Å, with its neighbours 1 Ni at 2.32, 1 Ni at 2.33, 1 In at 2.57, 1 Ni at 2.65, 1 Ni at 2.76 Å", "adatom's_Bader_charge_e": 0.32, "adatom's_Hirshfeld_moment_muB_along_the_top_layer's": -0.08, "change_in_the_work_function_eV": -0.23, "adatom's_rough_share_of_the_motion_along_the_path": 0.4, "atoms_around_the_adatom_A": "In 0.00 0.00 0.00; Ni -0.63 -1.59 -1.85; Ni -0.57 2.27 -1.07; Ni 1.93 1.17 -1.46; Ni 1.90 -1.36 -1.78; Ni 0.65 0.11 -3.29; Ni -2.93 1.12 -1.45; Ni -1.80 0.11 -3.31; Ni -3.09 -1.37 -1.82; Ni 0.72 2.62 -2.98"}, "site at the step's foot": {"energy_over_the_terrace_site_eV": -0.308, "nearest_neighbours_A": "1 Ni at 2.66, 2 Ni at 2.72, 2 Ni at 2.74", "distance_beyond_the_edge's_row_A": 2.63, "height_over_the_edge's_row_A": 0.4, "most_displaced_atom_of_the_slab": "Ni, by 0.04 Å", "adatom's_Bader_charge_e": 0.37, "adatom's_Hirshfeld_moment_muB_along_the_top_layer's": -0.08, "change_in_the_work_function_eV": -0.16, "atoms_around_the_adatom_A": "In 0.00 0.00 0.00; Ni 0.00 -2.55 -0.78; Ni 1.26 1.51 -1.88; Ni -1.27 1.51 -1.87; Ni 1.27 -0.98 -2.22; Ni -1.28 -0.98 -2.22; Ni 2.51 -2.54 -0.79; Ni -2.52 -2.53 -0.79; Ni 0.00 0.52 -3.79"}, "saddle along the step's foot": {"energy_over_the_terrace_site_eV": -0.127, "nearest_neighbours_A": "1 Ni at 2.61, 1 Ni at 2.66, 1 Ni at 2.82, 1 Ni at 2.83", "distance_beyond_the_edge's_row_A": 2.48, "height_over_the_edge's_row_A": 0.61, "most_displaced_atom_of_the_slab": "Ni, by 0.10 Å", "adatom's_Bader_charge_e": 0.38, "adatom's_Hirshfeld_moment_muB_along_the_top_layer's": -0.08, "change_in_the_work_function_eV": -0.17, "adatom's_rough_share_of_the_motion_along_the_path": 0.98, "atoms_around_the_adatom_A": "In 0.00 0.00 0.00; Ni 0.00 -0.82 -2.48; Ni 0.00 1.68 -2.06; Ni 1.25 -2.34 -0.96; Ni -1.25 -2.34 -0.96; Ni 2.52 -0.78 -2.37; Ni -2.52 -0.78 -2.37; Ni 2.50 1.68 -2.07; Ni -2.51 1.68 -2.07"}}, "clean_surface": {"work_function_eV": {"RPBE": 4.63, "r²SCAN+rVV10": 4.88}, "largest_Hirshfeld_moment_of_an_atom_muB": {"RPBE": 0.78, "r²SCAN+rVV10": 0.92}}, "free_atom": {"moment_muB": {"RPBE": 1.0, "r²SCAN+rVV10": 1.0}}, "run_times": ["r²SCAN+rVV10 relaxation of a bulk metal in the DFT code (1 atoms): 9 s on 8 vCPUs (AMD EPYC).", "r²SCAN+rVV10 relaxation of a clean slab (80 atoms): 1,338 s on 16 vCPUs (Intel Xeon).", "RPBE relaxation of a bulk metal in the DFT code (1 atoms): 8 s on 8 vCPUs (AMD EPYC).", "RPBE relaxation of a clean slab, 2 runs (80 atoms): 109 to 387 s each on 16 vCPUs (Intel Xeon 6975P-C).", "search for sites and paths on the learned potential PET-OMat-S v1.0.0 (81 atoms): 160 s on 8 vCPUs (AMD EPYC).", "RPBE single points that steer the search in the DFT code, 8 runs (81 atoms): 12 to 17 s each on one H100.", "search for sites and paths on the learned potential PET-OMat-S v1.0.0, corrected to the DFT points so far, 6 runs (81 atoms): 88 to 194 s each on 8 vCPUs (AMD EPYC, Intel Xeon).", "RPBE points that settle a minimum, and its search for lower states, in the DFT code, 4 runs (81 atoms): 25 to 59 s each on one H100.", "RPBE points that settle a saddle, and its search for lower states, in the DFT code, 6 runs (81 atoms): 34 to 79 s each on one H100.", "RPBE single point of a clean slab, with the search for lower states, in the DFT code (80 atoms): 491 s on 16 vCPUs (AMD EPYC 9755).", "RPBE states of a free atom in the DFT code (1 atoms): 86 s on 8 vCPUs (AMD EPYC).", "RPBE single points for the adatom's vibrations in the DFT code, 6 runs (81 atoms): 28 to 37 s each on one H100.", "r²SCAN+rVV10 single point of a clean slab, with the search for lower states, in the DFT code (80 atoms): 1,713 s on 16 vCPUs (Intel Xeon).", "r²SCAN+rVV10 states of a free atom in the DFT code (1 atoms): 201 s on 8 vCPUs (AMD EPYC).", "r²SCAN+rVV10 points that settle a minimum, and its search for lower states, in the DFT code, 3 runs (81 atoms): 46 to 87 s each on one H100.", "r²SCAN+rVV10 points that settle a saddle, and its search for lower states, in the DFT code, 4 runs (81 atoms): 55 to 84 s each on one H100."]}